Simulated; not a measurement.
{"formula": "Sr(OH)I", "space_group": "Pnma", "property": "Bader charges", "method": {"name": "r²SCAN, with Bader's analysis of the density", "program": "our DFT code", "known_error": "In our tests on over 100 crystals, our DFT code's and VASP's mean charges of an element differed by 0.01 e in the median, and by about 0.3 e at most, in perchlorates, where our DFT code's match a calculation with all the electrons."}, "notes": ["A Bader charge is not an oxidation state: in a salt it's usually smaller, and in an alloy it also counts how the atoms share the space.", "Our own script averages the atoms' charges, and gives any maximum of the density on a bond between two like atoms of a non-metal or metalloid to those atoms.", "The values leave out spin–orbit coupling.", "The remaining notes are on the crystal's structure and ground state.", "The gap in r²SCAN is typically 20 to 30% too narrow, by our tests.", "With spin–orbit coupling a gap in r²SCAN is usually too narrow, so it needn't be nearer the real one than the gap without."], "values": {"mean_charges_e": {"Sr": 1.62, "O": -1.36, "H": 0.54, "I": -0.8}, "mean_basin_volumes_Å3": {"Sr": 19.3, "O": 17.5, "H": 3.1, "I": 49.4}}, "structure": {"cell": {"a": 7.754, "b": 4.26, "c": 10.823}, "sites": [["Sr", "4c", 0.1779, 0.25, 0.0792], ["O", "4c", 0.3678, 0.25, 0.4692], ["H", "4c", 0.2834, 0.25, 0.4037], ["I", "4c", 0.4736, 0.25, 0.8203]], "relaxed_in": "r²SCAN", "starting_structure": "a calculated one from the Materials Project"}, "ground_state": {"method": "r²SCAN", "program": "our DFT code", "energy_above_hull_meV_per_atom": 0, "magnetic_order": "none"}, "run_times": {"this_property": ["Our DFT code, r²SCAN single point with Bader charges (16 atoms, 120 k-points): 19 s on 4 vCPUs (AMD EPYC)."]}}